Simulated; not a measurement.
{"formula": "GaAlSb2", "space_group": "P-4m2", "property": "a dopant's or impurity's charge states, levels and formation energy", "of": {"defect": "Cl on Sb's site"}, "series": ["Guests on Sb's site in GaAlSb2 (P-4m2)", "Cl on Sb's site in different crystals"], "results": {"r²SCAN+rVV10": {"method": {"name": "r²SCAN+rVV10 supercell at one k-point, searched from several starting structures in PBEsol, corrected for its size, and set against HSE06's band edges, with the energies of the states that are stable or nearly so from a larger supercell of 96 atoms at four k-points", "program": "VASP 6.6.1 for the supercells and the alignment of the band edges, and our DFT code for the host's permittivities, gap in HSE06 and competing phases, with our own scripts for the search, the relaxations and the size correction", "known_error": "As it's run here, against 16 measured levels of s and p elements on a site (12 in Si or Ge), this method was 0.09 eV off on average, or 7% of the gap (34% at worst), where guessing mid-gap is 31% off. That passed our mark. It gave no value for 2 more. The tests of the method as it's run here weren't blind: the calculation, and our rules for which values count, were refined after results on those cases had been seen, though nothing was fitted to them. Formation energies were checked only for 8 interstitial 3d metals in Si, and were 0.43 eV (16%) from measured ones on average, and mostly too low.", "formation_energies": "They are VASP's, all lowered by 0.06 eV, which is our DFT code's difference from it on single points at a charge of +2, each with its own elements. That is because VASP's PAW files here are lighter."}, "values": {"host_band_gap_in_HSE06_eV": 1.09, "stable_charges": [2, 0, -1], "further_charges_may_be_stable": true, "transition_levels": [{"charges": "+2/0", "above_valence_band_eV": 0.64, "below_conduction_band_eV": 0.46}, {"charges": "0/-1", "above_valence_band_eV": 1.05, "below_conduction_band_eV": 0.04}], "formation_energy_with_fermi_level_at_valence_band_top_eV": {"+2": 1.28, "+1": 1.95, "0": 2.55, "-1": 3.6, "-2": 4.83, "-3": 6.68}, "formation_energy_with_fermi_level_in_mid_gap_eV": 2.38, "growth_for_these_energies": {"favours_the_defect": "most", "chemical_potentials_from_elements_at_0_K_eV": {"Cl": -2.45, "Sb": -0.41}, "in_equilibrium_with": ["elemental Ga", "solid GaSb from the Materials Project", "solid AlSb from the Materials Project", "solid AlCl₃ from the Materials Project"]}, "unpaired_electrons": {"+2": 0, "0": 0, "-1": 1}}, "bader_charges": {"method": "Bader's partition of r²SCAN+rVV10's density in our DFT code, on VASP's structures and spins, in units of e. They are usually much smaller than formal charges.", "by_the_cell's_charge": {"+2": {"guest": -0.9, "atom_that_it_replaces": -1.12, "nearest_neighbours": [{"element": "Al", "count": 2, "mean_charge": 1.93, "in_the_perfect_crystal": 1.84}]}, "0": {"guest": -0.95, "atom_that_it_replaces": -1.12, "nearest_neighbours": [{"element": "Al", "count": 2, "mean_charge": 1.92, "in_the_perfect_crystal": 1.84}]}, "−1": {"guest": -0.96, "atom_that_it_replaces": -1.12, "nearest_neighbours": [{"element": "Al", "count": 2, "mean_charge": 1.92, "in_the_perfect_crystal": 1.84}]}}}, "second_code": {"method": "Our DFT code repeated the stable states in r²SCAN+rVV10 as single points on VASP's structures and spins, with its own PAW files and its own energies of the elements. It then searched each for a lower electronic state, with the spin free and the atoms held. The structures, the band edges, any change in a larger supercell and any hydrogen-like estimate are taken from the first calculation, so those aren't checked.", "levels_above_valence_band": {"(+2/0)": {"VASP_eV": 0.64, "difference_as_percent_of_the_gap": 2.7}, "(0/−1)": {"VASP_eV": 1.05, "dft_eV": 1.06, "difference_as_percent_of_the_gap": 0.8}}, "formation_energy_from_the_elements_in_mid_gap": {"VASP_eV": 0.4, "dft_eV": 0.34, "difference_as_percent": -14.1}, "search_by_charge": {"+2": "It found no state more than 0.05 eV lower.", "0": "It found no state more than 0.05 eV lower.", "−1": "It found no state more than 0.05 eV lower."}}, "g0w0": {"method": "Our DFT code ran G₀W₀ from r²SCAN, without spin–orbit coupling, on the host's own cell, with a k-mesh of 5×5×3, and on the defect's closed shells, with the supercell's 48 sites and one k-point. A closed shell's quasiparticle gives the level with the atoms held, and our own code corrects that for the cell's size, taking its charge as a point. VASP's energy of the relaxation that follows is added where an electron leaves, and subtracted where one arrives. A level that takes several electrons at once is the mean of its steps. These levels weren't converged in the cell's size or checked against measurements, and a d or f level can depend strongly on the functional from which G₀W₀ starts.", "host's_gap_eV": 1.2, "levels": {"(0/−1)": {"r²SCAN+rVV10's_level_as_percent_of_HSE06's_gap": 96, "G₀W₀'s_level_above_its_valence_band_eV": 1.13, "as_percent_of_its_gap": 94, "steps": [{"from_charge": 0, "to_charge": -1, "G₀W₀'s_level_with_the_atoms_held_eV": 1.44, "r²SCAN+rVV10's_relaxation_energy_eV": 0.16, "change_in_a_larger_supercell_eV": -0.14}]}}}}, "HSE06": {"method": {"name": "HSE06 supercell at one k-point, with the atoms relaxed from where r²SCAN+rVV10 left them after a search in PBEsol, and corrected for its size, with r²SCAN+rVV10's changes of energy in a larger supercell of 96 atoms at four k-points", "program": "Our DFT code, after the semilocal runs in VASP 6.6.1, with our own scripts for the search, the relaxations and the size correction", "known_error": "As it's run here, against 18 measured levels of s and p elements on a site (13 in Si or Ge), this method was 0.08 eV off on average, or 9% of the gap (36% at worst), and mostly too high, where guessing mid-gap is 32% off. That passed our mark. The tests of the method as it's run here weren't blind: the calculation, and our rules for which values count, were refined after results on those cases had been seen, though nothing was fitted to them."}, "values": {"host_band_gap_eV": 1.09, "stable_charges": [2, 0, -1], "further_charges_may_be_stable": true, "transition_levels": [{"charges": "+2/0", "below_conduction_band_eV": 0.42}, {"charges": "0/-1", "above_valence_band_eV": 1.07, "below_conduction_band_eV": 0.02}]}}, "DD-RSH-CAM": {"method": {"name": "DD-RSH-CAM supercell at one k-point, with the atoms relaxed from where r²SCAN+rVV10 left them after a search in PBEsol, and corrected for its size, with r²SCAN+rVV10's changes of energy in a larger supercell of 96 atoms at four k-points", "program": "Our DFT code, after the semilocal runs in VASP 6.6.1, with our own scripts for the search, the relaxations and the size correction", "known_error": "As it's run here, against 16 measured levels of s and p elements on a site (13 in Si or Ge), this method was 0.10 eV off on average, or 10% of the gap (42% at worst), and mostly too high, where guessing mid-gap is 31% off. That passed our mark. It gave no value for 2 more. The tests of the method as it's run here weren't blind: the calculation, and our rules for which values count, were refined after results on those cases had been seen, though nothing was fitted to them."}, "values": {"host_band_gap_eV": 1.16, "stable_charges": [2, 0, -1], "transition_levels": [{"charges": "+2/0", "above_valence_band_eV": 0.6, "below_conduction_band_eV": 0.57}, {"charges": "0/-1", "above_valence_band_eV": 1.12, "below_conduction_band_eV": 0.04}]}}}, "formation_energy_from_the_elements_in_mid_gap": {"about": "The guest comes from its element at 0 K, and any atom that it replaces returns to its own, so no compound limits their chemical potentials. The Fermi level is in the middle of HSE06's gap, and each method has its own lowest charge there. The elements have r²SCAN's structures and magnetic orders in each method, but for weak moments and moves worth under 0.05 eV, and any change that r²SCAN found in a larger supercell is added in each. Unless it's noted otherwise, the r²SCAN and rev-vdW-DF2 values are VASP's, shifted by our DFT code's difference from it on single points in r²SCAN. The HSE06 value comes from the same code and supercells as its levels, with no dispersion forces. The rev-vdW-DF2 value comes from single points in VASP on r²SCAN's structures and spins, at each charge within 0.5 eV of the lowest in r²SCAN. HSE06's and rev-vdW-DF2's formation energies haven't been checked against measurements. The charge in mid-gap is +2 in r²SCAN+rVV10, +2 in HSE06, 0 in rev-vdW-DF2.", "r²SCAN+rVV10": {"program": "VASP, shifted towards our DFT code", "charge": 2, "energy_eV": 0.34}, "HSE06": {"program": "our DFT code", "charge": 2, "energy_eV": 0.64, "by_charge_with_fermi_level_at_valence_band_top_eV": {"+2": -0.45, "0": 0.89, "−1": 1.97}}, "rev-vdW-DF2": {"program": "VASP, shifted towards our DFT code", "charge": 0, "energy_eV": 0.06}, "agreement": {"on_the_sign": "too near zero to tell", "spread_eV": 0.58, "spread_as_percent_of_the_mean_size": 167}}, "explaining_quantities": {"about": "These are for the first supercell, and the charges that came out stable, except those whose energy is only an estimate. Each functional relaxes from the last one's structure, and stops once it's predicted to gain under 8 meV more (16 in r²SCAN, after its first step), so distances may be a few hundredths of an Å off its own minimum, or still the last one's. One k-point can split bonds that should be equal, by as much as 6% for a soft centre in a narrow gap, and so a splitting of that size doesn't show a real distortion. A guest's move off its site may be false too. Orbitals are Kohn–Sham ones at the supercell's one k-point, which misses the band edges, and count from that functional's own valence-band top with no correction for the cell's charge, so they aren't transition levels. The nearest atoms needn't all be bonded.", "host_band_edges_on_r²SCAN+rVV10's_structure_with_the_mean_potentials_aligned": {"r²SCAN+rVV10": {"valence_band_top_eV": 0.0, "conduction_band_bottom_eV": 0.73}, "HSE06": {"valence_band_top_eV": -0.23, "conduction_band_bottom_eV": 0.86}}, "host_static_permittivity_in_r²SCAN_principal_values": [13.6, 13.6, 13.6], "r²SCAN+rVV10": {"moments_and_shares": "within VASP's atomic spheres", "nearest_atoms_of_the_replaced_atom_Å": {"Ga": [2.65, 2.65], "Al": [2.66, 2.66]}, "by_charge": {"+2": {"no_atom_moved_in_this_functional": true, "nearest_atoms_Å": {"Al": [2.41, 2.42], "Ga": [3.4, 3.44]}, "largest_move_of_a_host_atom_Å": 0.52, "the_cell's_moment_μB": 0, "highest_filled_orbital": {"eV": -0.34, "percent_on_the_guest": 1}, "lowest_empty_orbital": {"eV": 0.96, "percent_on_the_guest": 4}}, "0": {"nearest_atoms_Å": {"Al": [2.36, 2.36], "Ga": [3.24, 3.27]}, "guest_off_its_site_Å": 1.17, "largest_move_of_a_host_atom_Å": 0.86, "the_cell's_moment_μB": 0, "highest_filled_orbital": {"eV": -0.26, "percent_on_the_guest": 1}, "lowest_empty_orbital": {"eV": 0.99, "percent_on_the_guest": 1}}, "-1": {"nearest_atoms_Å": {"Al": [2.35, 2.35], "Ga": [3.17, 3.2]}, "guest_off_its_site_Å": 1.27, "largest_move_of_a_host_atom_Å": 0.73, "the_cell's_moment_μB": 1, "moment_on_the_guest_μB": 0.01, "highest_filled_orbital": {"eV": 0.78, "percent_on_the_guest": 1}, "lowest_empty_orbital": {"eV": 1.12, "percent_on_the_guest": 1}}}}, "HSE06": {"moments_and_shares": "Hirshfeld's and Voronoi's, in our DFT code", "nearest_atoms_of_the_replaced_atom_Å": {"Ga": [2.65, 2.65], "Al": [2.66, 2.66]}, "by_charge": {"+2": {"nearest_atoms_Å": {"Al": [2.41, 2.42], "Ga": [3.43, 3.48]}, "guest_off_its_site_Å": 0.46, "largest_move_of_a_host_atom_Å": 0.53, "the_cell's_moment_μB": 0, "highest_filled_orbital": {"eV": -0.37, "percent_on_the_guest": 0}, "lowest_empty_orbital": {"eV": 1.36, "percent_on_the_guest": 6}}, "0": {"nearest_atoms_Å": {"Al": [2.36, 2.36], "Ga": [3.26, 3.28]}, "guest_off_its_site_Å": 1.17, "the_cell's_moment_μB": 0, "highest_filled_orbital": {"eV": -0.29, "percent_on_the_guest": 1}, "lowest_empty_orbital": {"eV": 1.34, "percent_on_the_guest": 2}}, "-1": {"nearest_atoms_Å": {"Al": [2.34, 2.35], "Ga": [3.19, 3.22]}, "guest_off_its_site_Å": 1.28, "largest_move_of_a_host_atom_Å": 0.71, "the_cell's_moment_μB": 1, "moment_on_the_guest_μB": 0.02, "highest_filled_orbital": {"eV": 0.88, "percent_on_the_guest": 2}, "lowest_empty_orbital": {"eV": 1.45, "percent_on_the_guest": 2}}}}, "DD-RSH-CAM": {"moments_and_shares": "Hirshfeld's and Voronoi's, in our DFT code", "nearest_atoms_of_the_replaced_atom_Å": {"Al": [2.65, 2.65], "Ga": [2.66, 2.66]}, "by_charge": {"+2": {"no_atom_moved_in_this_functional": true, "nearest_atoms_Å": {"Al": [2.4, 2.41], "Ga": [3.41, 3.45]}, "largest_move_of_a_host_atom_Å": 0.52, "the_cell's_moment_μB": 0, "highest_filled_orbital": {"eV": -0.36, "percent_on_the_guest": 0}, "lowest_empty_orbital": {"eV": 1.35, "percent_on_the_guest": 6}}, "0": {"nearest_atoms_Å": {"Al": [2.35, 2.35], "Ga": [3.24, 3.27]}, "guest_off_its_site_Å": 1.17, "the_cell's_moment_μB": 0, "highest_filled_orbital": {"eV": -0.28, "percent_on_the_guest": 1}, "lowest_empty_orbital": {"eV": 1.4, "percent_on_the_guest": 2}}, "-1": {"nearest_atoms_Å": {"Al": [2.34, 2.34], "Ga": [3.18, 3.21]}, "guest_off_its_site_Å": 1.28, "largest_move_of_a_host_atom_Å": 0.72, "the_cell's_moment_μB": 1, "moment_on_the_guest_μB": 0.02, "highest_filled_orbital": {"eV": 0.92, "percent_on_the_guest": 2}, "lowest_empty_orbital": {"eV": 1.51, "percent_on_the_guest": 2}}}}}, "structure": {"host": {"relaxed_in": "r²SCAN+rVV10", "relaxed_by": "our DFT code", "cell": {"a": 4.338, "c": 6.129}, "sites": [["Ga", "1a", 0, 0, 0], ["Al", "1c", 0.5, 0.5, 0.5], ["Sb", "2g", 0, 0.5, 0.2487]], "starting_structure": "an ordered model of a disordered alloy, made by putting other elements into a structure from the Materials Project or the Crystallography Open Database and relaxing it with the learned potential PET-OMat"}, "defect_in_r²SCAN+rVV10": {"supercell_vectors_Å": [[-4.338, -8.677, -6.129], [4.338, -8.677, 6.129], [-8.677, 4.338, 6.129]], "the_16_nearest_atoms_from_the_guest_by_charge_Å": {"+2": [["Al", -2.09, -0.01, 1.19], ["Al", 2.1, -0.01, 1.19], ["Ga", 0.02, 2.56, -2.24], ["Ga", 0.0, -2.6, -2.26], ["Sb", -2.13, -2.19, 2.66], ["Sb", -2.13, 2.18, 2.68], ["Sb", 2.14, 2.19, 2.66], ["Sb", 2.13, -2.21, 2.66], ["Sb", -4.2, -0.01, -0.45], ["Sb", 4.22, -0.02, -0.45], ["Sb", 0.02, 4.39, -0.39], ["Sb", -0.04, -4.41, -0.39], ["Sb", -2.22, 2.15, -3.52], ["Sb", 2.24, 2.14, -3.52], ["Sb", -2.24, -2.17, -3.52], ["Sb", 2.24, -2.18, -3.53]], "0": [["Al", -2.25, -0.11, 0.71], ["Al", 2.24, -0.09, 0.72], ["Ga", 0.0, 1.43, -2.91], ["Ga", -0.03, -1.46, -2.92], ["Sb", 2.19, 2.18, 2.05], ["Sb", -2.22, 2.13, 2.07], ["Sb", 2.2, -2.38, 2.01], ["Sb", -2.19, -2.36, 2.04], ["Sb", 0.06, 3.83, -1.26], ["Ga", -0.01, 2.09, 3.54], ["Ga", 0.02, -2.28, 3.5], ["Sb", -0.02, -4.03, -1.26], ["Sb", 4.18, -0.09, -1.12], ["Sb", -4.18, -0.12, -1.16], ["Al", -2.05, 4.17, 0.36], ["Al", 2.21, 4.17, 0.3]], "-1": [["Al", -2.27, -0.06, 0.6], ["Al", 2.26, -0.05, 0.62], ["Ga", 0.03, 1.41, -2.84], ["Ga", -0.01, -1.52, -2.82], ["Sb", -2.21, 2.19, 1.95], ["Sb", 2.22, 2.23, 1.92], ["Sb", -2.2, -2.32, 1.94], ["Sb", 2.22, -2.33, 1.91], ["Ga", 0.01, 2.14, 3.4], ["Ga", 0.03, -2.25, 3.39], ["Sb", 0.06, 3.95, -1.36], ["Sb", -0.02, -4.08, -1.35], ["Sb", -4.16, -0.08, -1.29], ["Sb", 4.18, -0.05, -1.24], ["Al", -2.05, 4.25, 0.25], ["Al", 2.19, 4.26, 0.2]]}}}, "notes": {"on all the methods": ["Charges from +2 to −4 were calculated, in a supercell of 48 atoms whose images lie 11.5 Å apart. There, at one mean-value k-point, away from Γ, VASP relaxed 79 defect structures with PBEsol, and then, with r²SCAN+rVV10, the best at each charge that the defect held. A relaxation stops, often at its first step in the second functional, once it is predicted to gain under 4 meV more in the first or 8 meV in the second (16 after its first step), and that gain is counted. One that runs out of steps may have up to 50 meV left. The size correction (after Kumagai and Oba) uses a static permittivity of 13.6. Of the structures in PBEsol, 32 began from random distortions, at charges of +2, +1, 0 and −1. Where PBEsol left other forms near the best there, the lowest few were relaxed in r²SCAN+rVV10 too. Last, ten in PBEsol began from the best structure of a nearby charge, which led to a lower state at a charge of −2 and −3. That stage, with its finds carried to nearby charges, lowered the first supercell's own state by 0.22 eV at −2 and 0.12 eV at −3. Since the first supercell's size can decide between close structures, four more of them, at charges of +2, +1 and 0, were relaxed in r²SCAN+rVV10 in a larger one too. No clearly lower state came of that.", "Only the nearest neighbours are listed, so longer bonds may be left out.", "Every value leaves out spin–orbit coupling, which in r²SCAN+rVV10 narrows the host's gap by 0.21 eV (28%).", "The host was relaxed with its symmetry kept. On a coarser k-mesh that both codes took, VASP's gap with the supercell's PAW files differs from our DFT code's in HSE06 by +0.032 eV (+2.9%), and in DD-RSH-CAM by +0.132 eV (+11.2%). The conduction-band bottom is set by our DFT code's gap, so depths below it from VASP's cells would change by as much against VASP's own.", "DD-RSH-CAM's share of exact exchange comes from the electronic permittivity in r²SCAN, and wasn't made self-consistent. Fitted to the screening in the random-phase approximation on r²SCAN's bands, its inverse range is 1.15 Å⁻¹.", "The search can still miss a lower structure. In 91 settled defects of a random sample, twelve further random starting structures at each charge that they held lowered the least energy at some Fermi level by over 0.1 eV in 11, in r²SCAN's first supercell. The median of those falls was 0.4 eV (17% of the gap), and the largest 1.9 eV. Counting unstable charges too, 27 of 424 states fell by over 0.1 eV. This record's values include no such further random structures.", "At a charge of −2 and −3, the search's last stage replaced its earlier state, for a gain of under 0.5 eV. That earlier state could still be the lower in a larger supercell or a hybrid.", "To scale any error here, 0.1 eV is 9.1% of this crystal's gap in HSE06. The tests and other runs of ours that the methods' notes cite mostly used earlier builds of the programs."], "on r²SCAN+rVV10": ["Aligned by the mean electrostatic potential, HSE06's valence-band top lies 0.23 eV below r²SCAN+rVV10's, and its conduction-band bottom 0.13 eV above r²SCAN+rVV10's, whose gap is 0.73 eV with the supercell's settings. Unless it is said below, a deep level stays put while those edges move, so its depth changes by that edge's shift.", "With r²SCAN+rVV10, VASP also relaxed the states that are stable or nearly so in a larger supercell, of 96 atoms whose images lie 15.0 Å apart, and corrected them likewise. That changed their energies by +0.10 eV at +2, +0.11 eV at +1, +0.14 eV at 0, 0.00 eV at −1 and −0.06 eV at −2. In that cell they and the perfect crystal were last relaxed with four k-points in place of one, which by itself changed their energies by up to 0.08 eV. The results include those changes, while the structures and the relaxation that follows a capture are the first cell's. Any other charge takes the change of the nearest one that was repeated. Counting from the valence-band top, the first cell alone gave (+2/0) at 0.61 eV. A still larger cell might move (0/−1) by up to as much again, either way.", "The level (+2/0) takes more than one electron at once, but there the charge +1 lies 0.03 eV higher, so near that a negative U isn't shown.", "At a charge of +2, it has 2 Al at 2.41 Å, where Sb had 2 Ga at 2.65 Å and 2 Al at 2.66 Å (of which 2 Ga are now 3.40 to 3.44 Å away), and lies 0.4 Å off the site. At a charge of 0, it has 2 Al at 2.36 Å, where Sb had 2 Ga at 2.65 Å and 2 Al at 2.66 Å (of which 2 Ga are now 3.24 to 3.27 Å away), and lies 1.2 Å off the site, and 2 Ga atoms have moved 0.7 to 0.9 Å off their sites. At a charge of −1, with one unpaired electron and 49% of the atoms' spin on two Ga, it has 2 Al at 2.35 Å, where Sb had 2 Ga at 2.65 Å and 2 Al at 2.66 Å (of which 2 Ga are now 3.17 to 3.20 Å away), and lies 1.3 Å off the site, and 2 Ga atoms have moved 0.7 Å towards the defect's site.", "At a charge of −2 it or the atoms near it can rearrange, but the best such structure that was found misses being stable by 0.14 eV where it comes nearest: it has 2 Al at 2.21 to 2.50 Å, where Sb had 2 Ga at 2.65 Å and 2 Al at 2.66 Å (of which 2 Ga are now 2.88 to 3.25 Å away), and lies 1.2 Å off the site, and one Al atom has moved 1.1 Å towards the defect's site.", "These energies put the crystal 4 meV per atom above its competing phases of other formulas, which is within the functional's error, so it is taken as level with them, which narrows the chemical potentials' range or fixes them.", "At a charge of 0 the defect can capture a hole from the valence-band top, which frees 0.61 eV. Its luminescence isn't settled, since with the atoms held the charge of +1 didn't stay on the defect, so these numbers are only for information. The atoms then move, by 13.6 amu^½ Å in mass-weighted distance, and give 0.66 eV to phonons, which is more than that, so it gives off no light. The two states' parabolas cross 0.00 eV up, which is the classical barrier to capture without light. Any error in HSE06's gap passes into these energies. This capture is at the level (+1/0), 0.61 eV above the valence-band top and 0.49 eV below the conduction-band bottom. That isn't among the levels above, since the state at a charge of +1 misses being stable by 0.03 eV where it comes nearest. In that state, with one unpaired electron and 47% of the atoms' spin on one Ga, it has 2 Al at 2.38 Å, where Sb had 2 Ga at 2.65 Å and 2 Al at 2.66 Å (of which 2 Ga are now 3.32 Å away), and lies 0.7 Å off the site.", "With the Fermi level at the valence-band top, the formation energy is 8.64 eV at a charge of −4. By these runs that charge is never stable, and in a larger cell the defect may not keep it.", "Cl₂ is taken as no richer than at 1000 K and 1 bar, and all else is at 0 K.", "At a charge of −3, where it isn't stable, the last carriers may be the band's own, which only so small a cell holds near the defect. The level (0/−1) lies inside r²SCAN's own conduction band, and would leave the gap if it moved with that edge to HSE06's. The level (0/−1) lies so near the conduction-band bottom that the charge −1 may not be stable.", "The chemical potentials rest on energies at 0 K in r²SCAN+rVV10, by our DFT code, of the elements, the host and any competing phases, each relaxed within its symmetry and searched for lower magnetic states in small cells. Those phases were picked from lists of known and predicted crystals by earlier calculations and learned potentials' estimates, so one may have been missed. Unmeasured cells that seem to be only the host with a little of the guest weren't counted."], "on HSE06": ["Our DFT code then relaxed the perfect cell and seven of the defect's structures in HSE06, on the same lattice but without dispersion forces. The perfect cell's atoms moved by up to 0.01 Å, which gained 0.00 eV, and the defect's structures were given the same moves beforehand. The valence-band top and the gap of 1.09 eV are HSE06's by our DFT code for the crystal's own cell, whose atoms were relaxed likewise, but on a k-mesh and with its symmetry kept. That hardly changed the gap.", "At each structure's end our DFT code searched for a lower electronic state, with the net spin free. The atoms were held in that search, so it can miss a state that is lower only once they have moved. For the states that count it found none more than 0.03 eV lower.", "With r²SCAN+rVV10, VASP also relaxed the states that are stable or nearly so in a larger supercell, of 96 atoms whose images lie 15.0 Å apart, and corrected them likewise. That changed their energies by +0.10 eV at +2, +0.11 eV at +1, +0.14 eV at 0, 0.00 eV at −1 and −0.06 eV at −2. In that cell they and the perfect crystal were last relaxed with four k-points in place of one, which by itself changed their energies by up to 0.08 eV. HSE06 wasn't run in that cell, and its energies at those charges are given the same changes. A still larger cell might move a level by up to as much again, either way. Any other charge takes the change of the nearest one that was repeated.", "As the Fermi level rises through the gap, the defect's charge goes from +2 to 0, then −1. (+2/0) lies 0.67 eV above the valence-band top and 0.42 eV below the conduction-band bottom. It takes more than one electron at once, but there the charge +1 lies 0.06 eV higher, so near that a negative U isn't shown. (0/−1) lies 1.07 eV above the valence-band top and 0.02 eV below the conduction-band bottom.", "Counting from the valence-band top, the study from r²SCAN+rVV10's energies, in the same gap, has (+2/0) at 0.64 eV; (0/−1) at 1.05 eV.", "At a charge of +2, it has 2 Al at 2.42 Å, where Sb had 2 Ga at 2.65 Å and 2 Al at 2.66 Å (of which 2 Ga are now 3.43 to 3.48 Å away), and lies 0.5 Å off the site. At a charge of 0, it has 2 Al at 2.36 Å, where Sb had 2 Ga at 2.65 Å and 2 Al at 2.66 Å (of which 2 Ga are now 3.27 Å away), and lies 1.2 Å off the site, and 2 Ga atoms have moved 0.7 to 0.8 Å off their sites. At a charge of −1, with one unpaired electron and 51% of the atoms' spin on two Ga and two Sb, it has 2 Al at 2.35 Å, where Sb had 2 Ga at 2.65 Å and 2 Al at 2.66 Å (of which 2 Ga are now 3.19 to 3.22 Å away), and lies 1.3 Å off the site, and 2 Ga atoms have moved 0.7 Å towards the defect's site.", "At a charge of −2 it can rearrange, but the best such structure that was found misses being stable by 0.14 eV where it comes nearest: it has 2 Al at 2.20 to 2.50 Å, where Sb had 2 Ga at 2.65 Å and 2 Al at 2.66 Å (of which 2 Ga are now 2.89 to 3.25 Å away), and lies 1.2 Å off the site, and one Al atom has moved 1.1 Å towards the defect's site.", "The defect's own relaxation in HSE06 gained 0.01 eV at +2, 0.02 eV at +1, 0.01 eV at 0, 0.01 eV at −1, 0.01 eV at −2, 0.01 eV at −3 and 0.01 eV at −4.", "The following capture's numbers are only for information, and aren't settled, since one of its two states isn't counted as stable. At a charge of 0 the defect can capture a hole from the valence-band top, which frees 0.62 eV. Its luminescence isn't settled, since with the atoms held the charge of +1 didn't stay on the defect, so these numbers are only for information. The atoms then move, by 13.8 amu^½ Å in mass-weighted distance, and give 0.85 eV to phonons, which is more than that, so it gives off no light. The two states' parabolas cross 0.02 eV up, which is the classical barrier to capture without light. Any error in HSE06's gap passes into these energies. This capture is at the level (+1/0), 0.62 eV above the valence-band top and 0.48 eV below the conduction-band bottom. That isn't among the levels above, since the state at a charge of +1 misses being stable by 0.06 eV where it comes nearest. In that state, with one unpaired electron and 39% of the atoms' spin on one Ga, it has 2 Al at 2.39 Å, where Sb had 2 Ga at 2.65 Å and 2 Al at 2.66 Å (of which 2 Ga are now 3.30 to 3.36 Å away), and lies 0.7 Å off the site.", "The level (0/−1) lies so near the conduction-band bottom that the charge −1 may not be stable."], "on DD-RSH-CAM": ["Our DFT code then relaxed the perfect cell and seven of the defect's structures in DD-RSH-CAM, on the same lattice but without dispersion forces. The perfect cell's atoms moved by up to 0.02 Å, which gained 0.02 eV, and the defect's structures were given the same moves beforehand. The valence-band top and the gap of 1.16 eV are DD-RSH-CAM's by our DFT code for the crystal's own cell, whose atoms were relaxed likewise, but on a k-mesh and with its symmetry kept. That narrowed the gap by 0.01 eV. DD-RSH-CAM's share of exact exchange falls from 100% at short range to 8% at long range, which is the inverse of the crystal's electronic permittivity, and is half way between at 0.4 Å.", "At each structure's end our DFT code searched for a lower electronic state, with the net spin free. The atoms were held in that search, so it can miss a state that is lower only once they have moved. For the states that count it found none more than 0.03 eV lower.", "With r²SCAN+rVV10, VASP also relaxed the states that are stable or nearly so in a larger supercell, of 96 atoms whose images lie 15.0 Å apart, and corrected them likewise. That changed their energies by +0.10 eV at +2, +0.11 eV at +1, +0.14 eV at 0, 0.00 eV at −1 and −0.06 eV at −2. In that cell they and the perfect crystal were last relaxed with four k-points in place of one, which by itself changed their energies by up to 0.08 eV. DD-RSH-CAM wasn't run in that cell, and its energies at those charges are given the same changes. A still larger cell might move a level by up to as much again, either way. Any other charge takes the change of the nearest one that was repeated.", "As the Fermi level rises through the gap, the defect's charge goes from +2 to 0, then −1. (+2/0) lies 0.60 eV above the valence-band top and 0.57 eV below the conduction-band bottom. It takes more than one electron at once (negative U), and there the charge +1 lies 0.12 eV higher. (0/−1) lies 1.12 eV above the valence-band top and 0.04 eV below the conduction-band bottom.", "Counting from the valence-band top, the study from r²SCAN+rVV10's energies, in HSE06's gap of 1.1 eV, has (+2/0) at 0.64 eV; (0/−1) at 1.05 eV. That puts (+2/0) 0.46 eV and (0/−1) 0.04 eV below HSE06's conduction-band bottom.", "At a charge of +2, it has 2 Al at 2.41 Å, where Sb had 2 Al at 2.65 Å and 2 Ga at 2.66 Å (of which 2 Ga are now 3.41 to 3.45 Å away), and lies 0.4 Å off the site. At a charge of 0, it has 2 Al at 2.35 Å, where Sb had 2 Al at 2.65 Å and 2 Ga at 2.66 Å (of which 2 Ga are now 3.26 Å away), and lies 1.2 Å off the site, and 2 Ga atoms have moved 0.7 to 0.8 Å off their sites. At a charge of −1, with one unpaired electron and 51% of the atoms' spin on two Ga and two Sb, it has 2 Al at 2.34 Å, where Sb had 2 Al at 2.65 Å and 2 Ga at 2.66 Å (of which 2 Ga are now 3.18 to 3.21 Å away), and lies 1.3 Å off the site, and 2 Ga atoms have moved 0.7 Å towards the defect's site.", "At a charge of −2 it can rearrange, but the best such structure that was found misses being stable by 0.01 eV where it comes nearest: it has 2 Al at 2.19 to 2.50 Å, where Sb had 2 Al at 2.65 Å and 2 Ga at 2.66 Å (of which 2 Ga are now 2.88 to 3.24 Å away), and lies 1.2 Å off the site, and one Al atom has moved 1.1 Å towards the defect's site.", "The defect's own relaxation in DD-RSH-CAM gained 0.00 eV at +2, 0.02 eV at +1, 0.01 eV at 0, 0.01 eV at −1, 0.01 eV at −2, 0.01 eV at −3 and 0.01 eV at −4.", "The following capture's numbers are only for information, and aren't settled, since one of its two states isn't counted as stable. At a charge of +1 the defect can capture an electron from the conduction-band bottom, which frees 0.68 eV. The atoms then move, by 13.8 amu^½ Å in mass-weighted distance, and give 0.67 eV to phonons, so the emission peaks at 0.01 eV. By the forces that set off that motion, the phonons' mean energy is 8 meV, and so the Huang–Rhys factor is 80. That makes the band 0.18 eV wide at half its height in the cold, and 0.44 eV at 300 K. The two states' parabolas cross 0.00 eV up, which is the classical barrier to capture without light. Any error in DD-RSH-CAM's gap passes into these energies. This capture is at the level (+1/0), 0.48 eV above the valence-band top and 0.68 eV below the conduction-band bottom. That isn't among the levels above, since the state at a charge of +1 misses being stable by 0.12 eV where it comes nearest. In that state, with one unpaired electron and 37% of the atoms' spin on one Ga, it has 2 Al at 2.38 Å, where Sb had 2 Al at 2.65 Å and 2 Ga at 2.66 Å (of which 2 Ga are now 3.28 to 3.33 Å away), and lies 0.7 Å off the site.", "The level (0/−1) lies so near the conduction-band bottom that the charge −1 may not be stable."]}, "run_times": ["HSE06 single point, with a search for lower states, in our DFT code, 2 runs (48 atoms): 224 to 259 s each on 8 vCPUs (AMD EPYC).", "HSE06 relaxation, with a search for lower states, in our DFT code, 8 runs (48 atoms): 284 to 754 s each on 8 vCPUs (AMD EPYC, Intel Xeon).", "HSE06 band edges of the host in our DFT code, 2 runs (4 atoms): 9 to 11 s each on 16 vCPUs (AMD EPYC).", "HSE06 relaxation of the host's own cell in our DFT code (4 atoms): 20 s on 8 vCPUs (Intel Xeon).", "DD-RSH-CAM single point, with a search for lower states, in our DFT code, 2 runs (48 atoms): 123 to 309 s each on 8 vCPUs (AMD EPYC).", "DD-RSH-CAM relaxation, with a search for lower states, in our DFT code, 8 runs (48 atoms): 219 to 1,808 s each on 8 vCPUs (AMD EPYC, Intel Xeon).", "DD-RSH-CAM band edges of the host in our DFT code, 2 runs (4 atoms): 13 to 17 s each on 16 vCPUs (AMD EPYC).", "DD-RSH-CAM relaxation of the host's own cell in our DFT code (4 atoms): 11 s on 8 vCPUs (AMD EPYC).", "HSE06 single point of a reference in our DFT code, 2 runs (2 atoms): 5 to 23 s each on 8 vCPUs (AMD EPYC).", "r²SCAN+rVV10 single point, with a search for lower states, in our DFT code, 4 runs (48 atoms): 45 to 109 s each on 8 vCPUs (AMD EPYC, Intel Xeon).", "r²SCAN+rVV10 single point of a reference in our DFT code, 2 runs (2 atoms): 5 s each on 8 vCPUs (Intel Xeon).", "G₀W₀ of the host in our DFT code (4 atoms): 18 s on 16 vCPUs (Intel Xeon).", "G₀W₀ of a doped supercell in our DFT code (48 atoms): 67 s on 16 vCPUs (AMD EPYC)."]}